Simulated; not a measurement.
{"formula": "Sr2OsO5(OH)", "space_group": "P1", "property": "effective masses", "method": {"name": "r²SCAN without spin–orbit coupling or phonons, as the bare bands' conductivity masses, averaged over each edge's carriers at 300 K", "program": "The DFT code and BoltzTraP2 26.3.1"}, "notes": ["A carrier's mass is the harmonic mean over directions.", "The distance to the next band is the least at one k-point, among the states within 0.1 eV of the edge.", "Spin–orbit coupling on its heavy atoms can change the masses markedly.", "The moments are held in their order, which a real crystal may have lost at 300 K. Another order, even of nearly the same energy, can halve or double a heavy mass.", "Values are capped at 50 mₑ. A heavier mass is only rough, and the interpolation's noise can make it far too light.", "The remaining notes are on the crystal's structure and ground state.", "The magnetic orders were compared without spin–orbit coupling, which is strong on Os, and can change which is lowest.", "r²SCAN can choose the wrong magnetic order, or give one to a crystal that really has none."], "caution": "Some of these results are doubtful; see the notes after them.", "structure": {"cell": {"a": 5.177, "b": 5.652, "c": 5.976, "alpha": 95.21, "beta": 116.13, "gamma": 115.63}, "sites": [["Sr", "1a", 0, 0, 0], ["Sr", "1a", 0.0096, 0.5623, 0.4792], ["Os", "1a", 0.5145, 0.2772, 0.7435], ["O", "1a", 0.0338, 0.5642, 0.0799], ["O", "1a", 0.0856, 0.0508, 0.4569], ["O", "1a", 0.451, 0.9866, 0.8947], ["O", "1a", 0.4656, 0.4467, 0.981], ["O", "1a", 0.5736, 0.5652, 0.5981], ["O", "1a", 0.7354, 0.181, 0.6321], ["H", "1a", 0.2128, 0.579, 0.0555]], "relaxed_in": "r²SCAN", "starting_structure": "a calculated one from the Alexandria database"}, "values": {"electron_mass_mₑ": 3.2, "electron_masses_by_direction_mₑ": {"at 2° from b": 1.4, "at 9° from c": 5.1, "at 6° from the normal to the bc plane": 21}, "electron_density_of_states_mass_mₑ": 3.6, "effective_density_of_conduction_states_at_300_K_per_cm3": 1.7e+20, "distance_to_the_next_conduction_band_of_its_spin_eV": 0.24, "hole_mass_mₑ": 12, "hole_masses_by_direction_mₑ": {"at 12° from b": 6.4, "at 18° from c": 14, "at 5° from the normal to the bc plane": "over 50"}, "hole_density_of_states_mass_mₑ": 9.7, "effective_density_of_valence_states_at_300_K_per_cm3": 7.6e+20, "distance_to_the_next_valence_band_of_its_spin_eV": 1.49}, "ground_state": {"method": "r²SCAN", "program": "dft", "energy_above_hull_meV_per_atom": 0, "magnetic_order": "antiferromagnetic"}, "notes_on_the_results": {"notes": ["Holes: 6.43 mₑ at 12° from b, 13.8 at 18° from c and 72 at 5° from the normal to the bc plane, with a harmonic mean of 12.4. Their density-of-states mass, with all bands and valleys, is 9.72 mₑ. At the edge's own wavevector, the next band of its spin lies 1.64 eV lower. Among the states within 0.1 eV of the edge, that vertical distance falls to about 1.49 eV.", "The gap of these bands, 0.41 eV, is well under HSE06's, 1.65, but HSE06 can overstate the gaps of such compounds, so either may be the nearer.", "The real crystal may be a metal, without these band edges.", "The magnetic cell is twice as large as the crystal's primitive cell. That folds the bands, so the next band can be the same one, brought from another wavevector.", "The remaining notes are on the crystal's structure and ground state.", "Without a U, the gap in r²SCAN of a compound with moments on an open d shell can be several times too narrow."], "on_the_method": {"known_error": "We have no test on magnets or on bands as narrow as its electrons' and holes', whose masses depend strongly on the functional, and whose real carriers often hop as small polarons."}}, "run_times": {"this_property": ["r²SCAN single point with band energies, 4 runs (20 atoms, 168 k-points, spin-polarised): from 52 s (bands at 248 k-points) to 90 s (bands at 320 k-points) on 16 vCPUs, summing to 4.5 min.", "BoltzTraP2, band interpolation and Boltzmann transport (20 atoms, 6 bands, 334 irreducible k-points): 4 s on 4 vCPUs (AMD EPYC).", "Together these used 73 vCPU-minutes."]}}